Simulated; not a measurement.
{"formula": "Nb2MoO8", "space_group": "P1", "property": "point defect", "of": {"defect": "Cl on O's site", "site": ["O", "1a", 0.9983, 0.5542, 0.0014]}, "method": {"name": "r²SCAN supercell at one k-point, searched from several starting structures in PBEsol, relaxed in VASP, given its energies by single points in our DFT code, corrected for its size, and set against HSE06's band edges", "program": "VASP 6.6.1 for the supercells' structures, with our DFT code for their energies, our DFT code for the band edges and the permittivity, and pydefect 0.10.1 for the correction", "known_error": "Twenty donors' levels were 0.15 eV from measured ones on average, but the seven deeper than 0.1 eV were 0.4 off and the worst 1.4; formation energies were 0.5 eV off for Schottky and Frenkel pairs, nearly all in halides, and a like calculation of neutral oxygen vacancies was 0.8 eV off. All those tests but the oxygen vacancies' had VASP's energies for the supercells, and not our DFT code's. The cells weren't relaxed again in our DFT code, which would usually change the energies only slightly."}, "notes": ["Only the nearest neighbours are listed, so longer bonds may be left out. In such a compound of Mo and Nb, HSE06's gap may be too wide as well as too narrow, and the levels' depths err with it. The edges' error also passes into the formation energies of charged states, and of those with a shallow or localised carrier.", "The remaining notes are on the crystal's structure and ground state.", "The gap in r²SCAN is typically 20 to 30% too narrow, by our tests."], "caution": "Some of these results are doubtful; see the notes after them.", "structure": {"cell": {"a": 3.855, "b": 3.982, "c": 10.274, "alpha": 89.59, "beta": 79.19, "gamma": 89.85}, "sites": [["Nb", "1a", 0, 0, 0], ["Nb", "1a", 0.3686, 0.1323, 0.2625], ["Mo", "1a", 0.2764, 0.1532, 0.6317], ["O", "1a", 0.1059, 0.0658, 0.8135], ["O", "1a", 0.238, 0.5828, 0.6315], ["O", "1a", 0.2877, 0.0742, 0.4492], ["O", "1a", 0.3681, 0.5784, 0.2603], ["O", "1a", 0.4761, 0.0607, 0.0486], ["O", "1a", 0.7226, 0.0939, 0.6315], ["O", "1a", 0.8936, 0.072, 0.2135], ["O", "1a", 0.9983, 0.5542, 0.0014]], "relaxed_in": "r²SCAN", "starting_structure": "a calculated one from the Alexandria database"}, "values": {"host_band_gap_eV": 3.29, "stable_charges": [1, 0], "further_charges_may_be_stable": true, "transition_levels": [{"charges": "+1/0", "above_valence_band_eV": null, "below_conduction_band_eV": null}], "formation_energy_with_fermi_level_at_valence_band_top_eV": {"+1": -0.99, "0": null}, "formation_energy_with_fermi_level_in_mid_gap_eV": 0.66, "growth_for_these_energies": {"favours_the_defect": "most", "chemical_potentials_from_elements_at_0_K_eV": {"Cl": -1.2, "O": -1.22}, "in_equilibrium_with": ["the phases into which the crystal would decompose, in its place", "Cl₂ gas at 1000 K and 1 bar", "solid MoO₃ from the Materials Project", "solid Mo₉O₂₆ from the Materials Project"]}, "unpaired_electrons": {"+1": 0, "0": 1}}, "ground_state": {"method": "r²SCAN", "program": "our DFT code", "energy_above_hull_meV_per_atom": 14, "magnetic_order": "none"}, "notes_on_the_results": {"notes": ["Charges from +1 to −1 were calculated, in a supercell of 88 atoms whose images lie 11.1 Å apart. There, at one mean-value k-point, away from Γ, VASP relaxed 13 defect structures with PBEsol, and then, with r²SCAN, the best at each charge that the defect held. A relaxation stops, often at its first step in the second functional, once it is predicted to gain under 4 meV more in the first or 8 meV in the second, and that gain is counted. One that runs out of steps may have up to 50 meV left. The size correction (after Kumagai and Oba) uses a static permittivity of 11 to 36 by axis. Of three sites it is on the one that is lowest at a charge of +1, by 0.02 and 1.24 eV in PBEsol. Its other charges were started only there, and on another site its levels may differ. Of the eight sites that O has, only three were calculated.", "Aligned by the mean electrostatic potential, HSE06's valence-band top lies 0.69 eV below r²SCAN's, and its conduction-band bottom 0.30 eV above r²SCAN's, whose gap is 2.30 eV with the supercell's settings. Unless it is said below, a deep level stays put while those edges move, so its depth changes by that edge's shift.", "The formation energies and levels are from single points in our DFT code with r²SCAN, at the same k-point, on the structures that VASP relaxed: the perfect cell's and the defect's at a charge of +1, and also as the trapped electron distorts it. The elements' energies are our DFT code's too, as the chemical potentials are. The structures, the spins, the orbitals that decide which states count and the relaxation that follows a capture are VASP's. So are r²SCAN's own gap and band edges above.", "It isn't known whether the defect can turn negative.", "At a charge of +1, it has 2 Nb at 2.47 to 2.52 Å and 4 O at 2.76 to 2.80 Å, where O had 2 Nb at 1.78 to 2.21 Å and 4 O at 2.73 to 2.82 Å, and lies 0.8 Å off the site. At a charge of 0 the defect has the localised electron. 49% of its orbital is on one Mo, with 11% on another Mo nearby. The first Mo's 6 bonds to O, of 1.71 to 2.30 Å, change by between −0.06 and +0.09 Å.", "These energies put the crystal 14 meV per atom above its competing phases of other formulas, which is within the functional's error, so it is taken as level with them, which narrows the chemical potentials' range or fixes them.", "The following capture's numbers are only for information, and aren't settled, since the energy of one of its two charges isn't. At a charge of 0 the defect can capture a hole from the valence-band top, which frees 2.78 eV. The atoms then move, by 2.9 amu^½ Å in mass-weighted distance, and give 0.75 eV to phonons, so the emission peaks at 2.03 eV. Of that relaxation, 0.25 eV is the correction for the cell's size, mostly for the ions' polarisation beyond it. The motion and its forces are only those within the cell. By the forces that set off that motion, the phonons' mean energy is 85 meV, and so the Huang–Rhys factor is 8.8. That makes the band 0.60 eV wide at half its height in the cold, and 0.62 eV at 300 K. The two states' parabolas cross 1.4 eV up, which is the classical barrier to capture without light. Any error in HSE06's gap passes into these energies.", "At a charge of −1 the extra electrons spread widely from each of the search's usual starting structures that settled in PBEsol, whose conduction band lies too low. So four distorted starting structures were relaxed again at a k-point where that band lies 0.17 eV higher. None gave a settled structure with those electrons localised in the gap. A DX centre isn't ruled out.", "At a charge of 0 the electron is loosely trapped. In our tests such ones came out up to 1.1 eV deeper than in HSE06, so that charge's energy and levels aren't settled.", "These numbers aren't settled, and are only for information. With the Fermi level at the valence-band top, the formation energy came out at 1.79 eV at a charge of 0. A localised carrier's energy is from an orbital of the distorted cell without it, and moves with its band edge from r²SCAN to HSE06. Counted from the valence-band top, the runs put the level (+1/0) at 2.78 eV.", "Cl₂ and O₂ are taken as no richer than at 1000 K and 1 bar, and all else is at 0 K. With the Fermi level less than 0.99 eV above the valence-band top its energy is below zero, so it would form until it had pushed the Fermi level back. The supercell's shape and volume were held, and the strain around this Cl reaches its images, so the formation energies may be too high or too low."]}, "run_times": {"this_property": ["Our DFT code, r²SCAN single point (11 atoms, 60 k-points): 9 s on 4 vCPUs (AMD EPYC).", "Our DFT code, HSE06 single point with band energies (11 atoms, 60 k-points, bands at 4 k-points): 82 s on 16 vCPUs (AMD EPYC).", "Our DFT code, r²SCAN single point with band energies (11 atoms, 128 k-points, bands at 4 k-points): 18 s on 4 vCPUs (AMD EPYC).", "Our DFT code, r²SCAN DFPT Γ-point phonons, permittivity and Born charges with their ground state (11 atoms, 112 k-points, further k-points of its own for the field's response): 43 s on 16 vCPUs (AMD EPYC).", "pydefect, finite-size charge corrections, 18 runs: 2 to 5 s each on 4 vCPUs (AMD EPYC), summing to 53 s.", "Our DFT code, r²SCAN single point, 3 runs (88 atoms, 1 k-point): from 30 s to 56 s (both of those: charged cell) on 4 vCPUs (Intel Xeon), summing to 2.2 min.", "Our DFT code, r²SCAN single point with band energies (11 atoms, 128 k-points, bands at 18 k-points): 39 s on 4 vCPUs (Intel Xeon).", "Its runs, timed or not, include those on the perfect crystal, and any on an element, but not those behind its hull of competing phases."]}}